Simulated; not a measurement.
{"property": "core-level binding energies and their shifts (XPS)", "surface": "Ir(111), with a quarter layer of O in fcc hollows (2×2)", "species": "MoCl5 (molybdenum pentachloride), after a reaction on the surface. It is split into Cl4Mo (bonded to the surface's Ir and O) and Cl (bonded to the surface's Ir). Within the adsorbate 1 Mo–Cl bond opened. Within the slab 2 Ir–O bonds opened.", "structure_from": "r²SCAN+rVV10 in our DFT code relaxed it, after a search with a learned potential. That search was for the whole adsorbate and met this product on the way, so other products may lie lower, and the barrier to it wasn't calculated. In that functional it lies at -4.18 eV from the clean slab and the free adsorbate.", "series": ["Core levels of the products of the adsorption of compounds of Mo on Ir(111), with a quarter layer of O in fcc hollows (2×2), changing the ligands", "Core levels of the products of the adsorption of the compounds MCl5 on Ir(111), with a quarter layer of O in fcc hollows (2×2), changing the central atom M", "Core levels of the products of the adsorption of MoCl5 on metals with adsorbed O, changing the metal, with its usual cover of O"], "slab": "The slab was cut from the bulk crystal, with 4 atomic layers. The lowest 2 are held at the bulk's places. Here its cell has 64 Ir, 4 O, Mo and 5 Cl in all, on 1.02 nm², which makes 0.98 of the added species per nm².", "definition": "A binding energy is the energy that takes one electron out of that atom's core shell, with the other electrons relaxed and the nuclei held, as in the main line of an X-ray photoelectron spectrum (XPS). It counts from the Fermi level. For a shift from a gas, the clean face's work function is added. A shift is this line less the other, so that a positive one is a higher binding energy. Its initial-state part is the change in the depth of the shell's Kohn–Sham level without a hole, and its final-state part is the rest, which is negative where the hole is better screened. Satellites, multiplets and vibrations are left out.", "method": "Plane-wave PAW DFT in VASP 6.6.1, in r²SCAN, RPBE and PBEsol, all on that one structure, with a cutoff of 450 eV, real-space projectors, Gaussian smearing of 0.15 eV, a shifted 3×3 mesh, and the Coulomb kernel cut off across the vacuum. The PAW files are Ir, O, Mo_sv and Cl_GW. Each energy is the difference of two self-consistent total energies, with and without the hole (ΔSCF). The hole is spherical and has no spin, and the rest of the core is frozen. The runs have no spin. The electron goes to the Fermi level. Our own classical correction, for a charge and its mirror image with the calculated dipole, takes out the repulsion of the hole's periodic images. Charges are Bader's, from critic2, and count the hole's own. They're only a rough guide to a shift, since a hole makes its atom's basin swell, and the border between two atoms of one element moves easily. So a species' gain of Bader electrons overstates what the hole draws from the slab, most of all where its atom is bonded to the surface. A bond here is a distance within about 0.4 Å of the sum of two covalent radii.", "scale": "The calculation gives only differences, so each functional is made to match one measured line of each element, which no shift depends on: Mo 3d5/2 at 227.9 eV from the Fermi level in molybdenum (as given by the X-Ray Data Booklet); Cl 2p3/2 at 207.39 eV in HCl gas (as given by Beach, 1985); Ir 4f7/2 at 60.8 eV from the Fermi level in iridium (as given by the X-Ray Data Booklet); O 1s at 539.9 eV in H2O gas (as given by Ozaki et al., 2016).", "known_errors": "Our lab check was on faces of metals, clean and with atoms or small molecules. r²SCAN missed 19 measured shifts of the substrate's own top atoms by 0.07 eV on average, or 20% of their mean size (RPBE by 0.06 eV and PBEsol by 0.06 eV), and by 0.1 at most, and had the right sign in 15 of the 15 of 0.2 eV or more. It missed 34 binding energies by 0.20 eV on average, or 0.05% (RPBE by 0.26 eV and PBEsol by 0.27 eV), and by 0.7 at most. In a change of those from one species or surface to another it missed by 0.29 eV, or 23% of the changes' mean size. That met our own marks. It had no case like this one, with such a species on this sort of substrate, so these values' errors may be larger. A transition metal's own line in a compound is less sure: r²SCAN missed 6 measured shifts of Ti, Cr, Fe and Co between gases by 0.45 eV on average, or 18% (HSE06 by 0.30 eV). The scale of Mo is set in a metallic crystal, and carries over to other materials less well. On such scales r²SCAN's binding energies of gases were off from measurements by -0.1 to +0.1 eV for Sn, -1.2 to -0.3 eV for Ti, -1.1 to -0.3 eV for Cr, +0.3 to +0.4 eV for Fe and +0.2 to +0.9 eV for Co (at most 0.3%), and no other element was tested. A distance between such a line and another element's has that error too, and shifts between like compounds should be surer. On the molecules by which we chose the PAW files, r²SCAN's shifts differed on average from those of all-electron PySCF, whose whole core relaxes, by 0.17 eV for Mo (3%; 4 molecules; 0.04 eV in the final-state part alone), 0.09 eV for Cl (3%; 7 molecules; 0.03 eV in the final-state part alone) and 0.03 eV for O (2%; 8 molecules; 0.05 eV in the final-state part alone). No all-electron calculation has tested the frozen core of Ir. In tests on Al, Cu or Ru, a line moved by 0.02 eV on average and 0.07 at most with the holes twice as far apart, at the same coverage (6 holes, in PBEsol); by 0.01 eV on average and 0.02 at most with a finer k-mesh (6 holes, in PBEsol); by 0.04 eV on average and 0.14 at most with a cutoff of 600 eV and exact projectors (6 holes, in r²SCAN). At the top of a tall species the holes' distance moved one by 0.11 eV. No thicker slab of a metal was tested. No shift of a surface species from a free molecule was checked against measurements, and such a one also has the error of the face's vacuum level. The lines are for this coverage, and include the field of the species in the other cells. In three PBEsol tests outside metals, a quarter of the coverage moved a line by 0.14 to 0.37 eV, or 14 to 27% of the species' change to the vacuum level. A line also depends on its structure: bonds 0.02 Å shorter moved one molecule's Hf 4f by 0.22 eV.", "not_calculated": "The lines of 1 further sort of atom in or beside the species.", "substrate": {"about": "Its own lines are of a hole in a supercell of 64 atoms of the bulk crystal, at the slab's calculated lattice. The scales' crystals have lattices of their own, so even a pure metal's line can differ a little from the one that sets its scale.", "binding_energy_eV": {"Ir 4f7/2": {"r²SCAN": 60.81, "RPBE": 60.81, "PBEsol": 60.81}}, "clean_face's_work_function_eV": {"r²SCAN": 5.71, "RPBE": 5.47, "PBEsol": 5.73}, "work_function_with_the_species_in_r²SCAN_eV": 6.17}, "lines": [{"line": "Mo 3d5/2", "atom": "Mo1", "which_is": "Mo in Cl4Mo, bonded to 4 Cl, and to O and 2 Ir of the surface", "atoms_like_it_with_itself": 1, "bond_lengths_ang": {"Cl": [2.31, 2.36, 2.5, 2.81], "surface O": [1.75], "surface Ir": [2.53, 2.94]}, "height_over_the_clean_face's_outermost_heavy_atom_ang": 1.0, "binding_energy_eV": {"r²SCAN": 229.42, "RPBE": 229.26, "PBEsol": 229.24}, "shifts": [{"from": "free Mo(CO)6's Mo bonded to 6 C", "eV": {"r²SCAN": 0.28, "RPBE": 0.02, "PBEsol": 0.18}, "initial-state_part_in_r²SCAN_eV": 3.54, "final-state_part_in_r²SCAN_eV": -3.26}], "in_r²SCAN": {"bader_charge_without_and_with_the_hole_e": [1.92, 1.46], "species'_gain_of_bader_electrons_with_the_hole": 1.28, "correction_for_the_hole's_images_already_included_eV": 0.0}}, {"line": "Cl 2p3/2", "atom": "Cl2", "which_is": "Cl, bonded to Ir of the surface", "atoms_like_it_with_itself": 1, "bond_lengths_ang": {"surface Ir": [2.29]}, "height_over_the_clean_face's_outermost_heavy_atom_ang": 1.1, "binding_energy_eV": {"r²SCAN": 196.76, "RPBE": 196.93, "PBEsol": 197.0}, "shifts": [{"from": "free HCl's Cl bonded to H", "eV": {"r²SCAN": -4.91, "RPBE": -4.99, "PBEsol": -4.66}, "initial-state_part_in_r²SCAN_eV": -0.39, "final-state_part_in_r²SCAN_eV": -4.52}], "in_r²SCAN": {"bader_charge_without_and_with_the_hole_e": [-0.36, 0.07], "species'_gain_of_bader_electrons_with_the_hole": 0.66, "correction_for_the_hole's_images_already_included_eV": -0.01}}, {"line": "Cl 2p3/2", "atom": "Cl3", "which_is": "Cl in Cl4Mo, bonded to Mo, and to Ir of the surface", "atoms_like_it_with_itself": 1, "bond_lengths_ang": {"Mo": [2.81], "surface Ir": [2.4]}, "height_over_the_clean_face's_outermost_heavy_atom_ang": 1.2, "binding_energy_eV": {"r²SCAN": 197.49, "RPBE": 197.6, "PBEsol": 197.67}, "shifts": [{"from": "free HCl's Cl bonded to H", "eV": {"r²SCAN": -4.19, "RPBE": -4.32, "PBEsol": -3.99}, "initial-state_part_in_r²SCAN_eV": 0.37, "final-state_part_in_r²SCAN_eV": -4.56}], "in_r²SCAN": {"bader_charge_without_and_with_the_hole_e": [-0.42, 0.03], "species'_gain_of_bader_electrons_with_the_hole": 0.71, "correction_for_the_hole's_images_already_included_eV": -0.01}}, {"line": "Cl 2p3/2", "atom": "Cl4", "which_is": "Cl in Cl4Mo, bonded to Mo, and to Ir of the surface", "atoms_like_it_with_itself": 2, "bond_lengths_ang": {"Mo": [2.5], "surface Ir": [2.4]}, "height_over_the_clean_face's_outermost_heavy_atom_ang": 1.1, "binding_energy_eV": {"r²SCAN": 198.07, "RPBE": 198.17, "PBEsol": 198.24}, "shifts": [{"from": "free HCl's Cl bonded to H", "eV": {"r²SCAN": -3.61, "RPBE": -3.75, "PBEsol": -3.41}, "initial-state_part_in_r²SCAN_eV": 0.89, "final-state_part_in_r²SCAN_eV": -4.5}], "in_r²SCAN": {"bader_charge_without_and_with_the_hole_e": [-0.41, 0.03], "species'_gain_of_bader_electrons_with_the_hole": 0.72, "range_of_the_like_atoms'_initial-state_shifts_from_this_one_eV": [0.0, 0.41], "correction_for_the_hole's_images_already_included_eV": 0.0}}, {"line": "Cl 2p3/2", "atom": "Cl5", "which_is": "Cl in Cl4Mo, bonded to Mo", "atoms_like_it_with_itself": 1, "bond_lengths_ang": {"Mo": [2.31]}, "height_over_the_clean_face's_outermost_heavy_atom_ang": 3.3, "binding_energy_eV": {"r²SCAN": 197.32, "RPBE": 197.45, "PBEsol": 197.51}, "shifts": [{"from": "free HCl's Cl bonded to H", "eV": {"r²SCAN": -4.36, "RPBE": -4.47, "PBEsol": -4.14}, "initial-state_part_in_r²SCAN_eV": -0.24, "final-state_part_in_r²SCAN_eV": -4.12}], "in_r²SCAN": {"bader_charge_without_and_with_the_hole_e": [-0.46, 0.05], "species'_gain_of_bader_electrons_with_the_hole": 0.89, "correction_for_the_hole's_images_already_included_eV": -0.08}}, {"line": "Ir 4f7/2", "atom": "Ir6", "which_is": "surface Ir bonded to 9 Ir, and to Cl and Mo of the species", "atoms_like_it_with_itself": 1, "bond_lengths_ang": {"Ir": "2.71 to 2.81", "species Cl": [2.4], "species Mo": [2.94]}, "height_over_the_clean_face's_outermost_heavy_atom_ang": -1.1, "binding_energy_eV": {"r²SCAN": 60.47, "RPBE": 60.48, "PBEsol": 60.49}, "shifts": [{"from": "the substrate's own line", "eV": {"r²SCAN": -0.34, "RPBE": -0.33, "PBEsol": -0.32}, "initial-state_part_in_r²SCAN_eV": -0.37, "final-state_part_in_r²SCAN_eV": 0.03}], "in_r²SCAN": {"bader_charge_without_and_with_the_hole_e": [0.02, -0.13], "correction_for_the_hole's_images_already_included_eV": 0.0}}, {"line": "O 1s", "atom": "O7", "which_is": "surface O bonded to Ir, and to Mo of the species", "atoms_like_it_with_itself": 1, "bond_lengths_ang": {"Ir": [2.08], "species Mo": [1.75]}, "height_over_the_clean_face's_outermost_heavy_atom_ang": 0.9, "binding_energy_eV": {"r²SCAN": 530.25, "RPBE": 530.29, "PBEsol": 530.49}, "in_r²SCAN": {"bader_charge_without_and_with_the_hole_e": [-0.77, -0.6], "correction_for_the_hole's_images_already_included_eV": 0.0}}, {"line": "Ir 4f7/2", "atom": "Ir8", "which_is": "surface Ir bonded to O and 9 Ir, and to Cl of the species", "atoms_like_it_with_itself": 1, "bond_lengths_ang": {"O": [2.03], "Ir": "2.60 to 2.93", "species Cl": [2.4]}, "height_over_the_clean_face's_outermost_heavy_atom_ang": -1.0, "binding_energy_eV": {"r²SCAN": 60.91, "RPBE": 60.9, "PBEsol": 60.9}, "shifts": [{"from": "the substrate's own line", "eV": {"r²SCAN": 0.11, "RPBE": 0.09, "PBEsol": 0.09}, "initial-state_part_in_r²SCAN_eV": 0.03, "final-state_part_in_r²SCAN_eV": 0.08}], "in_r²SCAN": {"bader_charge_without_and_with_the_hole_e": [0.36, 0.18], "correction_for_the_hole's_images_already_included_eV": 0.0}}, {"line": "Ir 4f7/2", "atom": "Ir9", "which_is": "surface Ir bonded to 9 Ir, and to Mo of the species", "atoms_like_it_with_itself": 1, "bond_lengths_ang": {"Ir": "2.60 to 2.78", "species Mo": [2.53]}, "height_over_the_clean_face's_outermost_heavy_atom_ang": -1.3, "binding_energy_eV": {"r²SCAN": 60.64, "RPBE": 60.63, "PBEsol": 60.63}, "shifts": [{"from": "the substrate's own line", "eV": {"r²SCAN": -0.17, "RPBE": -0.18, "PBEsol": -0.18}, "initial-state_part_in_r²SCAN_eV": -0.28, "final-state_part_in_r²SCAN_eV": 0.11}], "in_r²SCAN": {"bader_charge_without_and_with_the_hole_e": [-0.16, -0.31], "correction_for_the_hole's_images_already_included_eV": 0.0}}], "agreement_of_the_functionals": {"shifts_whose_sign_they_agree_on": 6, "shifts_whose_sign_they_disagree_on": 0, "other_shifts_within_0.1_eV_of_zero_in_one_or_more": 2, "their_mean_span": "0.20 eV, or 9% of the shifts' mean size"}, "clean_face's_top_atoms'_binding_energies_in_r²SCAN_eV": ["O bonded to 3 Ir, 0.0 Å deep: 530.22", "Ir bonded to O and 9 Ir, 1.2 Å deep: 60.71", "Ir bonded to 9 Ir, 1.3 Å deep: 60.08", "Ir bonded to 12 Ir, 3.4 Å deep: 60.88"], "structure": {"about": "In Å, with z along the outward normal. The atoms with lines are numbered, and the rest of the species and the slab's nearest atoms follow.", "cell_ang": [[10.844, 0.0, 0.0], [-5.422, 9.391, 0.0], [0.0, 0.0, 22.0]], "atoms": ["Mo1 0.00 0.00 0.00", "Cl2 0.80 4.19 0.08", "Cl3 1.35 -2.46 0.19", "Cl4 2.25 1.09 0.10", "Cl5 0.33 -0.24 2.27", "Ir6 -1.89 -0.72 -2.13", "O7 -0.67 1.61 -0.16", "Ir8 2.03 -3.00 -2.05", "Ir9 0.82 -0.70 -2.28", "Cl -2.12 -1.02 0.24", "O 3.59 -3.86 -1.06", "Ir -0.59 1.68 -2.24", "Ir 0.82 3.99 -2.21", "Ir 2.22 1.63 -2.24", "Ir -0.57 -3.09 -2.27", "Ir -0.55 0.06 -4.42", "Ir 0.81 -2.29 -4.43", "Ir 2.17 0.06 -4.47", "Ir 3.51 -0.71 -2.30", "Ir -3.31 -3.02 -2.24", "Ir 0.80 -5.41 -2.29", "Ir -4.63 -0.75 -2.22", "Ir -3.27 1.68 -2.24", "Ir -3.24 0.06 -4.45", "Ir -1.90 -2.28 -4.47", "Ir 3.47 -5.47 -2.23", "Ir 2.18 -4.61 -4.43", "Ir 3.52 -2.29 -4.44", "Ir 4.95 -2.99 -2.22", "O -1.94 -3.85 -0.98", "O -4.62 0.84 -0.97", "Ir 4.86 1.67 -2.23"]}, "run_times": ["the ground state of a slab in VASP, in PBEsol and then RPBE and then r²SCAN (74 atoms): 3,510 s on 16 vCPUs (AMD EPYC).", "a core hole of a slab in VASP, in PBEsol and then RPBE and then r²SCAN, 9 runs (74 atoms): 1,587 to 3,171 s each on 16 vCPUs (AMD EPYC, Intel Xeon)."]}